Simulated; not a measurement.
{"formula": "SrLa2SnN4", "space_group": "Cmcm", "property": "electric field gradients and quadrupole couplings", "method": {"name": "r²SCAN", "program": "dft", "known_error": "In our tests on 74 crystals, 83 quadrupole couplings of various elements lay typically 10% from the measured ones, and within 25% four times in five, though small ones can be far off."}, "notes": ["The gradients are for atoms at rest. Vzz is the tensor's principal value of largest size. A coupling is the size of eQVzz/h, for the isotope's tabulated quadrupole moment Q (Stone, IAEA, INDC(NDS)-0833, 2021). A site's number counts its element's sites in the structure's order.", "Spin–orbit coupling is left out, which can move the gradients at and beside Sn. In our tests it moved some heavy elements' by next to nothing, and Bi's in Bi₂Se₃ by over half."], "caution": "Some of these results are doubtful; see the notes after them.", "values": {"sites": {"Sr": {"Vzz_1e21_V_per_m2": 1.44, "asymmetry": 0.36, "isotope": "87Sr", "quadrupole_coupling_size_MHz": 10.6, "highest_NQR_line_MHz": 1.75}, "La": {"Vzz_1e21_V_per_m2": 7.65, "asymmetry": 0.0, "isotope": "139La", "quadrupole_coupling_size_MHz": 38.1, "highest_NQR_line_MHz": 8.17}, "Sn": {"Vzz_1e21_V_per_m2": -12.5, "asymmetry": 0.34}, "N1": {"Vzz_1e21_V_per_m2": 5.49, "asymmetry": 0.1, "Vzz_axis": "at 87° to its shortest bond (to La)", "isotope": "14N", "quadrupole_coupling_size_MHz": 2.71, "highest_NQR_line_MHz": 2.1}, "N2": {"Vzz_1e21_V_per_m2": 6.13, "asymmetry": 0.87, "Vzz_axis": "along a", "isotope": "14N", "quadrupole_coupling_size_MHz": 3.03, "highest_NQR_line_MHz": 2.93}, "N3": {"Vzz_1e21_V_per_m2": 4.04, "asymmetry": 0.09, "Vzz_axis": "towards a neighbouring Sn", "isotope": "14N", "quadrupole_coupling_size_MHz": 2.0, "highest_NQR_line_MHz": 1.54}}}, "structure": {"cell": {"a": 3.638, "b": 12.597, "c": 12.733}, "sites": [["Sr", "4c", 0, 0.1053, 0.25], ["La", "8f", 0, 0.3707, 0.0334], ["Sn", "4c", 0, 0.837, 0.25], ["N", "4a", 0, 0, 0], ["N", "4c", 0, 0.4331, 0.25], ["N", "8f", 0, 0.2617, 0.6224]], "relaxed_in": "r²SCAN", "starting_structure": "a calculated one from the Alexandria database"}, "ground_state": {"method": "r²SCAN", "program": "dft", "energy_above_hull_meV_per_atom": 73, "magnetic_order": "none"}, "notes_on_the_results": {"notes": ["By Löwdin's projections, N1's p orbital along the axis of Vzz holds 1.29 electrons, and the two across it 1.42 each on average; N2's p orbital along the axis of Vzz holds 1.23 electrons, and the two across it 1.50 each on average; N3's p orbital along the axis of Vzz holds 1.27 electrons, and the two across it 1.48 each on average. These counts move charge from anions to cations, so they compare only between sites with like neighbours, and to about 0.03 electron. In our tests such counts followed large changes of a gradient, but not always those of about 10%.", "Where the asymmetry is near 1, Vzz's sign and axis say little.", "The remaining notes are on the crystal's structure and ground state.", "At its size, the gap in r²SCAN is typically 20 to 40% too narrow, by our tests, and can be under half the real one."]}, "run_times": {"this_property": ["r²SCAN single point with electric field gradients (16 atoms, 180 k-points): 19 s on 4 vCPUs (AMD EPYC).", "r²SCAN single point (16 atoms, 180 k-points): 28 s on 4 vCPUs (AMD EPYC).", "Together these used 3.1 vCPU-minutes."]}}